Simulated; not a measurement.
{"formula": "Cr5Si3", "space_group": "I4/mcm", "property": "relaxed structure and ground state", "method": {"name": "r²SCAN", "program": "dft", "in_general": "The crystal is relaxed with density functional theory in a plane-wave PAW code, using r²SCAN, a meta-GGA functional, with spin. DFT starts from a learned potential's guess (PET-MAD or PET-OMat) where that lies near the starting structure, and from the starting structure too where the guess goes far. A few collinear magnetic orders are tried wherever a moment survives, and the relaxation keeps the starting symmetry unless such an order lowers it. All this is at 0 K, for perfectly ordered crystals, without zero-point energy, spin–orbit coupling, a Hubbard U or long-range dispersion forces.", "caveats": ["In our tests r²SCAN made most magnetic metals' net moments too large, a few by over half. A weak moment can be several times too large, and even a large one may not be real.", "r²SCAN puts the magnetic metals Cr, Fe and Co too low in energy beside many of their compounds, so one that has been made can seem unstable, most of all where that element is among its competing phases. In our tests, the formation energies of CoSb, Co₂P, Zr₂Co, HfCo₂, FeGe, FeSi and Cr₃Si lay about 0.1 to 0.2 eV per atom above measured ones, but those of Pt's alloys with Cr or Fe (CrPt₃, FePt, FePt₃ and Fe₃Pt) lay about as far below."]}, "notes": ["r²SCAN puts the magnetic metals Cr, Fe and Co too low in energy beside many of their compounds, so one that has been made can seem unstable, most of all where that element is among its competing phases. In our tests, the formation energies of CoSb, Co₂P, Zr₂Co, HfCo₂, FeGe, FeSi and Cr₃Si lay about 0.1 to 0.2 eV per atom above measured ones, but those of Pt's alloys with Cr or Fe (CrPt₃, FePt, FePt₃ and Fe₃Pt) lay about as far below.", "In our tests r²SCAN made most magnetic metals' net moments too large, a few by over half. A weak moment can be several times too large, and even a large one may not be real."], "structure": {"cell": {"a": 9.172, "c": 4.637}, "sites": [["Cr", "4b", 0, 0.5, 0.25], ["Cr", "16k", 0.078, 0.2262, 0], ["Si", "4a", 0, 0, 0.25], ["Si", "8h", 0.1647, 0.6647, 0]], "relaxed_in": "r²SCAN", "starting_structure": "a measured one from the Crystallography Open Database", "before_relaxation": {"space_group": "I4/mcm", "cell": {"a": 9.17, "c": 4.636}, "sites": [["Cr", "4b", 0, 0.5, 0.25], ["Cr", "16k", 0.075, 0.224, 0], ["Si", "4a", 0, 0, 0.25], ["Si", "8h", 0.165, 0.665, 0]]}}, "values": {"volume_Å3_per_atom": 12.19, "density_g_per_cm3": 5.86, "formation_energy_eV_per_atom": -0.19, "cohesive_energy_eV_per_atom": 4.12, "band_gap_eV": 0.0, "magnetic_order": "antiferromagnetic", "net_spin_moment_μB_per_formula_unit": 0.0, "largest_atomic_spin_moment_μB": 2.34}, "measured": ["Measured at an unlisted temperature: a = 9.170 Å and c = 4.636 Å (Dauben et al., Journal of Physical Chemistry 60, 443, 1956; COD 1527284). The relaxed volume is 0.1% larger. In the measured cell, the relaxed fractional coordinates put every atom within 0.04 Å of its measured place."], "notes_on_the_results": {"notes": ["Relaxed Cr₅Si₃: space group I4/mcm, 16 atoms in the primitive cell, 12.19 Å³ per atom, 5.86 g/cm³", "Neighbours: Cr1 has 10 Cr (2 at 2.32 and 8 at 2.86 Å) and 4 Si at 2.43 Å. Cr2 has 6 Si at 2.43 to 2.65 Å and 7 Cr at 2.54 to 3.01 Å. Si1 has 2 Si at 2.32 Å and 8 Cr at 2.48 Å. Si2 has 10 Cr (4 at 2.43, 2 at 2.44 and 4 at 2.65 Å).", "Formation energy: −0.190 eV per atom, from antiferromagnetic bcc Cr (space group Im-3m) and Si (space group Fd-3m).", "Cohesive energy: 4.12 eV per atom, from free atoms. The elements' own are Cr 3.49, Si 4.67. The calculated values leave out spin–orbit coupling, which lowers the cohesive energy of this crystal by 0.01 eV per atom, to 4.11. That estimate has only the changes in the elements' own cohesive energies.", "Magnetism: antiferromagnetic, with no net moment. Spins are opposed in all of the Cr2–Cr2 pairs at 2.54 Å and in all at 2.72 Å. The moments within atomic spheres, whose radii are about 0.4 of each atom's shortest bond and so grow with it, are Cr2 ±2.34 and ±1.28 μB.", "This is the lowest state found from 92 collinear starts. On one structure close to the final one, rougher runs with fewer k-points give the states these energies in meV per magnetic atom, by the share of pairs that are opposed: this order (all of Cr2–Cr2 at 2.54 Å, all at 2.72 Å and all at 3.01 Å), −118; all of Cr2–Cr2 at 2.54 Å, all at 2.72 Å and none at 3.01 Å, −84; none of Cr2–Cr2 at 2.54 Å, all at 2.72 Å and half at 3.01 Å, −80; all of Cr1–Cr1 at 2.32 Å, none of Cr2–Cr2 at 2.54 Å, all at 2.72 Å and none at 3.01 Å, −61; parallel, 0. With each relaxed and with the full k-points, this state lies 91 meV per magnetic atom below parallel spins. The list leaves out further states, from −68 up. The atoms that count as magnetic here are 4/5 of the Cr.", "This order strains the crystal by up to 0.6% and shifts atoms by up to 0.04 Å, which is averaged out in the structure above.", "Band gap (r²SCAN): none, so it is a metal. The density of states at the Fermi level, averaged over about 0.1 eV, is 0.53 per eV per atom."]}, "run_times": {"this_calculation": ["r²SCAN single point, 31 runs: from 9 s (16 atoms, 160 k-points, light settings) to 78 s (16 atoms, 160 k-points, spin-polarised, light settings) on 4 vCPUs, summing to 19 min.", "r²SCAN single point, 11 runs (spin-polarised): from 6 s to 43 s (both of those: 16 atoms, 160 k-points, light settings) on 16 vCPUs, summing to 4.8 min.", "r²SCAN relaxation, 2 runs (16 atoms, 192 k-points, spin-polarised): 1.9 min (9 steps) and 2.6 min (8 steps) on 4 vCPUs (Intel Xeon).", "r²SCAN relaxation, 7 runs (16 atoms, spin-polarised): from 14 s (180 k-points, 7 steps) to 60 s (192 k-points, 7 steps) on 16 vCPUs, summing to 4.3 min.", "r²SCAN relaxation, 2 runs (16 atoms, spin-polarised): 4 s (540 k-points, 2 steps) and 4 s (192 k-points, 6 steps) on one H100 GPU.", "r²SCAN single point, 5 runs (16 atoms, 160 k-points, spin-polarised, light settings): 46 s to 5.7 min each on 4 vCPUs (Intel Xeon), summing to 13 min.", "r²SCAN single point, 39 runs (16 atoms, 160 k-points, spin-polarised, light settings): 81 s to 8.5 min each on 16 vCPUs, summing to 2.4 h.", "r²SCAN single point, 11 runs (16 atoms, 160 k-points, spin-polarised, light settings): 43 s to 2.0 min each on one H100 GPU, summing to 15 min.", "r²SCAN single point, with its SCF unconverged, 26 runs (16 atoms, 160 k-points, spin-polarised, light settings): 4.8 to 27 min each on 4 vCPUs, summing to 6.2 h.", "r²SCAN single point with band energies (16 atoms, 540 k-points, bands at 314 k-points, spin-polarised): 42 s on 16 vCPUs (AMD EPYC).", "Together these used 68 vCPU-hours and 15 min of an H100."]}}